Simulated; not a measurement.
{"formula": "Y3PtAl3Si2", "space_group": "P-62m", "property": "Bader charges", "method": {"name": "r²SCAN, with Bader's analysis of the density", "program": "our DFT code", "known_error": "In our tests on over 100 crystals, our DFT code's and VASP's mean charges of an element differed by 0.01 e in the median, and by about 0.3 e at most, in perchlorates, where our DFT code's match a calculation with all the electrons."}, "notes": ["A Bader charge is not an oxidation state: in a salt it's usually smaller, and in an alloy it also counts how the atoms share the space.", "Our own script averages the atoms' charges, and gives any maximum of the density on a bond between two like atoms of a non-metal or metalloid to those atoms.", "Electrons between the atoms, as in an electride, count as an atom's unless the density has a maximum there.", "The values leave out spin–orbit coupling."], "structure": {"cell": {"a": 6.9, "c": 4.224}, "sites": [["Y", "3f", 0.4178, 0, 0], ["Pt", "1a", 0, 0, 0], ["Al", "3g", 0.7651, 0, 0.5], ["Si", "2d", "1/3", "2/3", 0.5]], "relaxed_in": "r²SCAN", "starting_structure": "a calculated one from the Open Quantum Materials Database"}, "values": {"mean_charges_e": {"Y": 1.57, "Pt": -3.85, "Al": 1.3, "Si": -2.39}, "mean_basin_volumes_Å3": {"Y": 15.5, "Pt": 35.8, "Al": 10.7, "Si": 29.9}}, "ground_state": {"method": "r²SCAN", "program": "our DFT code", "energy_above_hull_meV_per_atom": 0, "magnetic_order": "none"}, "run_times": {"this_property": ["Our DFT code, r²SCAN single point with Bader charges (9 atoms, 588 k-points): 35 s on 4 vCPUs (AMD EPYC)."]}}